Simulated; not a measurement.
{"formula": "Ni15AlSb4", "space_group": "P4/mmm", "property": "relaxed structure and formation energy", "method": {"name": "r²SCAN", "program": "dft", "known_error": "On compounds other than oxides and halides in our tests, it missed measured formation enthalpies by 0.06 eV per atom and volumes by 1.6% on average. Its competing phases and elements may have used any of our builds. Put on one zero, their energies agreed within 0.13 meV per atom in nine of ten, but about one magnetic run in fifty ended in another state."}, "notes": ["A learned potential took the relaxation's first steps, and DFT finished it. No distortion of lower symmetry was looked for, except any that an order of spins or orbitals brings, so the crystal may be unstable against one.", "The values with spin–orbit coupling rest on a further run, with no atom moved. All the others leave it out.", "The hull is built from a list of measured and predicted phases of these elements, in the same method. Most of those were relaxed by a learned potential and then loosely by DFT, which in a few left the potential's cell as it was.", "In our tests the cohesive energies of 22 transition metals missed by 0.4 eV per atom on average, and a compound carries its elements' errors in proportion.", "The states at the Fermi level are averaged over about 0.1 eV.", "A label such as Ni1 counts that element's sites, in the structure's order.", "The formation energy is relative to ferromagnetic fcc Ni, fcc Al and rhombohedral Sb.", "Our list of phases has no other structure of this formula, so none was compared."], "structure": {"cell": {"a": 3.667, "c": 18.209}, "sites": [["Ni", "1a", 0, 0, 0], ["Ni", "2e", 0, 0.5, 0.5], ["Ni", "2g", 0, 0, 0.1965], ["Ni", "2g", 0, 0, 0.398], ["Ni", "4i", 0, 0.5, 0.0931], ["Ni", "4i", 0, 0.5, 0.2964], ["Al", "1c", 0.5, 0.5, 0], ["Sb", "2h", 0.5, 0.5, 0.1927], ["Sb", "2h", 0.5, 0.5, 0.3979]], "relaxed_in": "r²SCAN", "before_relaxation": {"source": "a calculated one from the Alexandria database", "space_group": "P4/mmm", "cell": {"a": 3.71, "c": 18.383}, "sites": [["Ni", "1a", 0, 0, 0], ["Ni", "2e", 0, 0.5, 0.5], ["Ni", "2g", 0, 0, 0.1968], ["Ni", "2g", 0, 0, 0.3983], ["Ni", "4i", 0, 0.5, 0.093], ["Ni", "4i", 0, 0.5, 0.2965], ["Al", "1c", 0.5, 0.5, 0], ["Sb", "2h", 0.5, 0.5, 0.1924], ["Sb", "2h", 0.5, 0.5, 0.3978]]}}, "values": {"formation_energy_eV_per_atom": -0.159, "energy_above_hull_meV_per_atom": 28, "cohesive_energy_eV_per_atom": 4.34, "band_gap_eV": 0.0, "states_at_fermi_level_per_eV_per_atom": 0.65, "unenhanced_sommerfeld_coefficient_mJ_per_K2_per_mol_of_atoms": 1.53, "density_g_per_cm3": 9.46, "volume_Å3_per_atom": 12.24, "magnetic_order": "none", "formation_energy_with_spin_orbit_eV_per_atom": -0.156, "band_gap_with_spin_orbit_eV": 0.0, "states_at_fermi_level_with_spin_orbit_per_eV_per_atom": 0.65, "dimensions_of_bonding": 3, "is_polar": false, "nearest_neighbours_Å": {"Ni–Al": 2.5, "Ni–Ni": 2.5, "Ni–Sb": 2.58}, "neighbours": {"Ni1": "8 Ni at 2.50 Å and 4 Al at 2.59 Å [cuboctahedron]", "Ni2, Ni3, Ni4 and Ni6": "8 Ni at 2.58 to 2.63 Å and 4 Sb at 2.59 to 2.63 Å [cuboctahedron]", "Ni5": "8 Ni (2 at 2.50, 4 at 2.59 and 2 at 2.63 Å), 2 Al at 2.50 Å and 2 Sb at 2.58 Å [cuboctahedron]", "Al": "12 Ni (8 at 2.50 and 4 at 2.59 Å) [cuboctahedron]", "Sb1 and Sb2": "12 Ni at 2.58 to 2.63 Å [cuboctahedron]"}, "shortest_distances_of_other_pairs_Å": {"Al–Sb": 3.51, "Al–Al": 3.67, "Sb–Sb": 3.67}, "lowest_mixture_of_other_formulas": [{"formula": "NiSb", "space_group": "P6_3/mmc", "share_of_atoms": 0.4, "formation_energy_eV_per_atom": -0.255, "structure_is_from": "the Materials Project"}, {"formula": "Ni", "share_of_atoms": 0.4}, {"formula": "Ni3Al", "space_group": "Pm-3m", "share_of_atoms": 0.2, "formation_energy_eV_per_atom": -0.424, "structure_is_from": "the Materials Project"}], "energy_above_that_mixture_meV_per_atom": 28}, "notes_on_the_results": {"notes": ["The relaxed crystal is itself among the listed phases, one from Alexandria.", "No lower state came from starting with parallel or opposed spins."]}, "run_times": {"relaxation_and_ground_state": ["The learned potential PET-OMat, first guess at the structure, which DFT may not use (20 atoms): 12 s on 4 vCPUs (AMD EPYC).", "r²SCAN single point, 10 runs (20 atoms): from 19 s (128 k-points, light settings) to 74 s (128 k-points, spin-polarised, light settings) on 4 vCPUs (Intel Xeon), summing to 9.4 min.", "r²SCAN single point, 3 runs (20 atoms): from 21 s (128 k-points, spin-polarised, light settings) to 46 s (900 k-points) on 16 vCPUs, summing to 91 s.", "r²SCAN relaxation (20 atoms, 144 k-points, 6 steps): 16 s on 16 vCPUs (AMD EPYC).", "r²SCAN single point with band energies (20 atoms, 256 k-points, bands at 124 k-points): 58 s on 16 vCPUs (Intel Xeon).", "r²SCAN single point with density of states (20 atoms, 98 k-points, 784-point k-mesh for the density of states): 13 s on 16 vCPUs (AMD EPYC).", "r²SCAN+SOC single point with density of states (20 atoms, 98 k-points, 784-point k-mesh for the density of states): 52 s on 16 vCPUs (AMD EPYC).", "Together these used 1.7 vCPU-hours."]}}